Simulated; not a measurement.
{"formula": "TaV2Se6", "space_group": "C2/m", "property": "Bader charges", "method": {"name": "r²SCAN+rVV10, with Bader's analysis of the density", "program": "our DFT code", "known_error": "In our tests on over 100 crystals, our DFT code's and VASP's mean charges of an element differed by 0.01 e in the median, and by about 0.3 e at most, in perchlorates, where our DFT code's match a calculation with all the electrons."}, "notes": ["Sites are numbered by element in the order of the structure's list, and are given only where an element's atoms differ by 0.05 e or more.", "A Bader charge is not an oxidation state: in a salt it's usually smaller, and in an alloy it also counts how the atoms share the space.", "Our own script averages the atoms' charges, and gives any maximum of the density on a bond between two like atoms of a non-metal or metalloid to those atoms.", "Electrons between the atoms, as in an electride, count as an atom's unless the density has a maximum there.", "The values leave out spin–orbit coupling.", "The remaining notes are on the crystal's structure and ground state.", "Without a U, r²SCAN+rVV10 can turn an insulating sulfide or selenide with moments into a metal, as r²SCAN did GaV₄S₈ in our tests, though most such metals had no gap in HSE06 either.", "r²SCAN+rVV10 can give a metal moments that are too large, or that the real one lacks, and can choose the wrong order."], "caution": "The crystal's structure or ground state is in some doubt; see the notes after the results.", "values": {"mean_charges_e": {"Ta": 1.85, "V": 1.39, "Se": -0.77}, "charges_of_unlike_sites_e": {"Se1": -0.79, "Se2": -0.74, "Se3": -0.78}, "mean_basin_volumes_Å3": {"Ta": 13.1, "V": 10.0, "Se": 27.6}}, "structure": {"cell": {"a": 16.073, "b": 3.497, "c": 7.488, "beta": 109.42}, "sites": [["Ta", "2a", 0, 0, 0], ["V", "4i", 0.3251, 0, 0.6557], ["Se", "4i", 0.1682, 0, 0.0932], ["Se", "4i", 0.166, 0, 0.5792], ["Se", "4i", 0.4964, 0, 0.7459]], "relaxed_in": "r²SCAN+rVV10", "starting_structure": "a calculated one from the Alexandria database"}, "ground_state": {"method": "r²SCAN+rVV10", "program": "our DFT code", "energy_above_hull_meV_per_atom": 16, "magnetic_order": "ferromagnetic", "kind_of_order_is_decided_in_this_method": false}, "notes_on_the_results": {"notes": ["The remaining notes are on the crystal's structure and ground state.", "The magnetic order is undecided, since the lowest states are too close to rank with confidence.", "A distortion to a lower symmetry shifts atoms by up to 0.06 Å, which is averaged out in the structure that is given."]}, "run_times": {"this_property": ["Our DFT code, r²SCAN+rVV10 single point with Bader charges (36 atoms, 150 k-points, spin-polarised): 9.7 min on 16 vCPUs (AMD EPYC)."]}}